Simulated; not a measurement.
{"fragment": "CH3C(CH2)OH", "formula": "C3H6O", "face": "CoSi₂(111)", "about": "Part of a network of reactions for the thermal atomic layer deposition of CoSi2 on itself. The slab was cut from the crystal at rev-vdW-DF2's lattice (a = 5.349 Å), and is 10.7 Å thick, with its lowest 50% of atoms held and Si outermost. In rev-vdW-DF2 it had the lowest surface energy of 18 endings of 9 low-index faces that aren't polar, each in its smallest cell, at chemical potentials midway between those of the film's equilibria with its two neighbouring solids. In rev-vdW-DF2's tests of this slab with Cl, CO and an adatom, a finer k-mesh than the energies' moved an energy of adsorption by up to 0.02 eV (1.6%), a wider cell (where the site was the same) by 0.01 eV (1.2%), and more held layers by 0.09 eV (7.5%), where the percentages are of those energies' mean size.", "method": "Plane-wave PAW DFT. rev-vdW-DF2 made the structures and vibrations, from starts that learned potentials proposed, and r²SCAN+rVV10, optB88-vdW and RPBE are single points on those structures. optB88-vdW is close kin to rev-vdW-DF2, so their agreement shows little, and RPBE has no dispersion, so it binds large fragments too weakly. A star marks what is adsorbed. Each fragment is alone in its cell on a clean face, where a film that grows is crowded and rough. Energies are electronic, with no zero-point energy unless they say so. The slab is Co36Si72, with its lowest 54 atoms held, in a cell of 1.12 nm² by 27.5 Å, with a dipole correction. Its k-mesh is 2×2 shifted for structures and 3×3 shifted for energies, which are extrapolated from a Gaussian smearing of 0.2 eV. Each energy had a search for lower electronic states. rev-vdW-DF2's also tested for a magnet, and the other methods have spin only where it found one. Free molecules and solids were relaxed in rev-vdW-DF2 too, in cells and meshes of their own, and each method has one cutoff for them and the slab. Atoms count as bonded within 1.22 times the sum of their covalent radii plus 0.1 Å, and hollows of different stacking aren't told apart. Wavenumbers are with the slab held still, so by the reduced mass the stretch of a bond to one of its atoms is too low, by up to about half where that atom is much the lighter.", "search": "The learned potential PET-MAD relaxed 112 starts, which were made by docking it at random sites. It then tried 64 changes to the lowest. Another learned potential relaxed 144 more starts. DFT relaxed 5 of the proposed structures.", "known_errors": ["Against 9 binding energies of H, O and small molecules on Ru, Rh and Ir, derived from measurements, the mean absolute error was 0.33 eV (29% of the mean size) in rev-vdW-DF2, 0.49 (43%) in r²SCAN+rVV10, 0.33 (29%) in optB88-vdW and 0.29 (25%) in RPBE. In rev-vdW-DF2, all of them were too strong. RPBE's error is mostly that of NH₃ and two alkanes, which it binds too weakly or not at all. In rev-vdW-DF2, 7 differences between them of over 0.2 eV (0.61 on average) were 25% off, and 100% had the right sign. So rev-vdW-DF2 missed our pass mark (0.2 eV and 25%, with differences under 50% off and 85% right in sign). Trends between faces are barely tested. No measured case had a halogen, a precursor or a large ligand, or was on Mo or a compound.", "A random 75 early fragments were searched again, about three times as hard and from another seed. In rev-vdW-DF2 that found a state over 0.1 eV lower (3% of a mean formation energy) in 6 of them, by at most 0.8 eV. The larger ones among them had had about 50 to 65 starts on PET-MAD, where later ones have 112."], "adsorption_energy_eV": {"reaction": "CH3C(CH2)OH(g) → CH3C(CH2)OH*", "rev-vdW-DF2": -0.81, "r²SCAN+rVV10": -0.98, "optB88-vdW": -0.81, "RPBE": -0.09, "range": "0.89 eV, 132% of their mean size (0.17 eV without RPBE)", "signs": "agree"}, "formation_energy_eV": {"reaction": "3 CH4(g) + H2O(g) → CH3C(CH2)OH* + 4 H2(g)", "rev-vdW-DF2": 2.53, "r²SCAN+rVV10": 2.74, "optB88-vdW": 2.5, "RPBE": 3.63, "range": "1.13 eV, 40% of their mean size (0.24 eV without RPBE)", "signs": "agree"}, "desorption": {"about": "Whole, by detailed balance with an ideal gas, assuming that every collision sticks with no barrier, on 15 sites a nm². It may react sooner. The adsorbate's atoms vibrate harmonically on a rigid slab, with imaginary modes and those under 50 cm⁻¹ raised to that, which understates the entropy of what is loosely bound.", "°C": [200, 300, 400], "rev-vdW-DF2_zero_point_change_on_adsorbing_eV": 0.01, "free_energy_of_adsorption_at_10_Pa_eV": {"rev-vdW-DF2": [0.41, 0.66, 0.9], "r²SCAN+rVV10": [0.24, 0.49, 0.74], "optB88-vdW": [0.42, 0.66, 0.91]}, "log10_rate_constant_per_s": {"rev-vdW-DF2": [8.4, 9.8, 10.7], "r²SCAN+rVV10": [6.6, 8.3, 9.5], "optB88-vdW": [8.5, 9.8, 10.8], "range": [1.9, 1.5, 1.3]}, "unbound_at_this_structure_or_too_weakly_bound_for_a_rate_in": ["RPBE"]}, "in_rev-vdW-DF2": {"bonded": "C to 1 Si", "bonds_to_the_slab_Å": {"C1–Si(s)": [2.13]}, "own_bonds_Å": {"C1–C4": 1.41, "C4–C5": 1.48, "C4–O9": 1.32}, "bader_charge_e": -0.0, "bader_charges_e": {"C1": -0.36, "C4": 0.63, "C5": 0.02, "O9": -1.1}, "work_function_eV": {"clean": 5.15, "with_it": 4.24}, "largest_move_of_a_slab_atom_Å": 0.06, "wavenumbers_cm-1": "41 58 70 95 116 130 261 414 495 518 615 763 854 908 987 997 1035 1201 1333 1354 1387 1416 1435 1483 2859 2999 3008 3065 3077 3090", "poses_and_their_eV_above_it_on_the_structures_mesh": [["C to 1 Si", 0.0], ["C to 1 Si; C to 1 Co; O to 1 Si", 0.19], ["C to 1 Si (×2); O to 1 Si", 0.42]], "structure_Å": "C1 0.00 0.00 2.13; H2 -0.98 -0.50 2.07; H3 -0.06 1.06 2.38; C4 1.03 -0.73 2.76; C5 2.21 -0.10 3.39; H6 2.98 0.04 2.60; H7 2.65 -0.77 4.15; H8 1.98 0.88 3.81; O9 1.08 -2.04 2.68; H10 0.46 -2.38 1.96; Si(s) 0.40 -0.01 0.04"}, "run_times": ["a search for a fragment's poses with the learned potential PET-MAD (118 atoms): 856 s on 16 vCPUs (AMD EPYC).", "relaxations with a learned potential, and not DFT (118 atoms): 25 s on one shared H100.", "rev-vdW-DF2 relaxation of a slab, 6 runs (108 to 118 atoms): 32 to 307 s each on 16 vCPUs (AMD EPYC).", "rev-vdW-DF2 single point on a slab, with a search for lower electronic states, 3 runs (108 to 118 atoms): 19 to 266 s each on 16 vCPUs (AMD EPYC).", "r²SCAN+rVV10 single point on a slab, with a search for lower electronic states, 2 runs (108 to 118 atoms): 115 to 303 s each on 16 vCPUs (AMD EPYC).", "optB88-vdW single point on a slab, with a search for lower electronic states, 2 runs (108 to 118 atoms): 45 to 92 s each on 16 vCPUs (AMD EPYC).", "RPBE single point on a slab, with a search for lower electronic states, 2 runs (108 to 118 atoms): 34 to 53 s each on 16 vCPUs (AMD EPYC).", "rev-vdW-DF2 force constants of an adsorbate by finite differences in the DFT code, 2 runs (118 atoms): 620 to 940 s each on 16 vCPUs (AMD EPYC)."]}